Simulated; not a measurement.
{"material": "amorphous SiO₂/largely crystalline HfO₂ with an oxide layer of 75% Ge and 25% Ti", "family": "dipole layers between amorphous silica and largely crystalline hafnia", "design": {"dopant": "Ge", "codopant": "Ti", "share": 25}, "added_cations_1e14_per_cm2": {"Ge": 5.44, "Ti": 1.81}, "method": "Learned potentials made this structure. NEP89 quenched the two films, and PET-MAD relaxed them, and then, with every mass set to 25 u, melted the middle of the stack at 5000 K, held it at 3200 K for 4.5 ps, cooled it to 1400 K in 9 ps and then to 100 K, and relaxed it. r²SCAN at 500 eV (PAW, Γ point, dipole correction) then relaxed it for up to 12 steps, towards 0.12 eV/Å. Atoms tagged 0 stayed where the potentials put them, and those tagged 2 moved as one body. The undoped stacks' and crystalline oxides' values were calculated beforehand in the DFT code, with the same PAW files. A threshold shift is the vacuum step of a blank, which is the same stack with a layer of HfO₂, less this stack's.", "check_against_measurements": "This method missed its check: for six elements, differences between mean shifts were 0.32 V off, where 0.25 was allowed and predicting no change gives 0.44. That supports a large change's direction, and not its size. The other quantities are unchecked. No measured shift was compared for Ge. Measured with Ti alone, in other stacks: about +0.25 V for 1 nm of its oxide (Maeng et al., Applied Physics Letters 96, 082905, 2010).", "limits": "There is no silicon channel, gate metal or fixed charge, and the layer was put at the interface by hand. The potentials have no explicit long-range electrostatics. PET-MAD's energies favour large dipoles more than r²SCAN's do, so it probably exaggerates differences between layers. The slab's free faces can set its gap. The melt's height is fixed by an assumed volume for each oxide, which the added thickness mostly repeats.", "note": "This is one small glass. Its step scatters from glass to glass by 0.6 to 1.2 V, depending on the layer, so only the mean of many is a prediction. A state's shares are as the DFT code divides it among the atoms, and another division would give other shares.", "zero_of_the_shifts": "The blank only adds HfO₂ to HfO₂, which should shift nothing, yet its vacuum step lies 0.26 ± 0.05 V from that of the stack with no layer, for an unknown cause. So the zero of these shifts is unsure by about that much, and those from the blank were mostly more negative than the measured ones. This layer's mean shift is negative from the blank and positive from the stack with no layer, so the calculation doesn't show which way it moves a threshold.", "threshold_shift_of_all_cells_V": {"mean": -0.03, "standard_error": 0.064, "cells": 124, "mean_from_the_stack_with_no_layer": 0.237}, "r2SCAN": {"vacuum_step_hafnia_less_silica_eV": -2.577, "slab_gap_eV": 2.919, "highest_filled_state_shares": {"O": 0.96, "Si": 0.03, "Hf": 0.0, "Ti": 0.0, "Ge": 0.0}, "lowest_empty_state_shares": {"O": 0.24, "Si": 0.0, "Hf": 0.07, "Ti": 0.68, "Ge": 0.01}, "threshold_shift_V": 1.432, "largest_force_left_eV_per_angstrom": 0.916, "dopants": {"Ge": {"effective_coordination_number": 4.08, "oxygen_bond_angstrom": 1.771, "share_of_its_oxygens_on_Si": 0.24, "share_of_its_oxygens_on_Hf": 0.57}, "Ti": {"effective_coordination_number": 4.27, "oxygen_bond_angstrom": 1.884, "share_of_its_oxygens_on_Si": 0.09, "share_of_its_oxygens_on_Hf": 0.82}}, "Si_O_Si_bridges": 43, "oxygens_on_one_Si": 12, "O_O_bonds": 0}, "structure_from_the_learned_potentials": {"cell_angstrom": [10.5, 10.5, 29.0], "elements": "O O O O O O O O O Si O O Si Si O Si Si Si O O O O O O O Si O O O O O Si O O O O O O O O O O Si Si Si O Si O O O Si O O O Si Si O O Si Si Si O Si O Si Si O O Si O Si Si O Hf O O Hf Hf Hf O O Hf Hf O O O O Hf O O O O Hf Hf Hf Hf Hf O O O O Hf Hf O O O Hf O Hf O O O Hf Hf O O Hf O O Hf O Hf O O O Hf Hf O O O O O O Hf O O O O O O O O O O Ti O O Ge O O Ti Ge O O Ge Ge Ge O O O O Ge O O O O O O", "tags": "011011101101010001010010001001110010000111001101111111010001000001001111211122121221111211221111112221122222122211212222221212211111221222121111111111111111111111111111", "positions_angstrom": [[2.528, 2.356, 7.736], [2.565, 8.67, 10.588], [7.894, 7.941, 9.596], [9.384, 2.866, 5.463], [6.716, 3.544, 16.552], [8.622, 10.349, 10.517], [0.359, 1.182, 12.28], [5.701, 1.542, 8.121], [4.648, 2.115, 10.633], [1.476, 7.738, 9.871], [9.777, 0.232, 5.733], [1.337, 6.278, 10.565], [1.121, 2.605, 8.51], [0.4, 10.476, 13.313], [4.651, 5.591, 5.194], [5.046, 5.304, 8.348], [5.757, 1.38, 6.509], [9.085, 9.077, 9.621], [10.267, 6.33, 7.549], [9.709, 2.38, 10.536], [6.161, 8.542, 7.851], [0.676, 4.146, 8.354], [4.082, 8.576, 12.737], [8.3, 8.687, 6.182], [2.06, 7.514, 8.334], [2.782, 2.344, 6.118], [3.344, 0.349, 11.894], [6.246, 7.569, 5.408], [6.214, 5.723, 7.316], [6.588, 9.488, 13.054], [10.492, 8.397, 10.068], [0.016, 5.484, 11.087], [2.756, 3.814, 5.43], [6.211, 10.37, 6.034], [7.223, 2.134, 9.988], [10.495, 1.789, 7.669], [9.468, 9.701, 8.188], [2.093, 6.323, 6.024], [4.251, 1.66, 5.896], [5.7, 8.783, 10.617], [1.544, 2.16, 9.98], [5.896, 8.702, 18.386], [6.706, 8.83, 6.354], [8.045, 3.649, 6.05], [2.839, 9.348, 12.028], [3.184, 1.692, 16.016], [3.29, 5.213, 6.012], [7.938, 1.518, 12.371], [2.355, 2.736, 12.208], [7.996, 6.846, 14.443], [3.73, 1.914, 11.95], [5.511, 3.997, 9.153], [5.425, 5.832, 18.04], [9.864, 6.416, 12.298], [1.117, 7.121, 7.063], [8.438, 1.471, 10.804], [1.428, 1.684, 5.469], [7.371, 4.934, 5.222], [9.78, 4.975, 8.315], [0.759, 2.513, 11.386], [6.162, 5.963, 5.711], [6.855, 2.518, 6.073], [9.676, 9.382, 6.617], [8.59, 4.231, 7.49], [10.389, 1.69, 6.037], [6.252, 7.914, 9.348], [3.717, 4.89, 7.542], [0.492, 8.458, 6.372], [7.41, 9.166, 18.948], [9.437, 5.347, 9.861], [5.734, 2.432, 9.483], [5.624, 8.48, 12.217], [3.58, 9.02, 23.806], [6.801, 4.303, 18.316], [0.992, 0.649, 17.762], [0.554, 8.927, 16.311], [1.83, 2.619, 23.376], [1.831, 7.868, 23.374], [3.304, 3.096, 14.737], [7.082, 6.579, 23.743], [10.257, 2.646, 19.341], [3.58, 5.204, 22.276], [5.331, 7.867, 23.375], [3.57, 0.435, 20.071], [10.428, 6.031, 15.367], [3.879, 8.118, 19.876], [9.37, 3.025, 16.283], [0.084, 10.454, 22.275], [1.96, 9.147, 18.9], [2.903, 6.461, 17.897], [0.078, 3.77, 23.8], [5.329, 9.334, 21.986], [1.717, 1.239, 19.591], [5.407, 1.559, 19.645], [3.406, 4.467, 18.382], [2.057, 0.073, 16.193], [7.708, 3.053, 14.967], [8.822, 5.014, 18.322], [0.081, 6.58, 23.742], [3.582, 1.33, 23.748], [1.831, 4.084, 21.984], [8.941, 6.711, 19.675], [10.446, 9.207, 18.355], [8.833, 9.338, 21.982], [1.833, 1.357, 21.794], [8.834, 6.609, 21.788], [8.83, 2.617, 23.369], [0.082, 9.022, 23.8], [8.778, 1.337, 19.707], [7.078, 3.768, 23.796], [5.327, 1.355, 21.788], [7.082, 1.328, 23.739], [1.972, 7.226, 19.658], [5.525, 6.991, 19.725], [5.33, 6.606, 21.791], [8.561, 10.353, 18.352], [5.329, 2.618, 23.37], [8.83, 4.087, 21.981], [8.836, 1.358, 21.786], [0.08, 5.203, 22.274], [1.833, 6.606, 21.791], [7.081, 10.452, 22.274], [6.969, 0.069, 20.089], [3.581, 3.771, 23.802], [2.42, 6.971, 15.344], [7.08, 5.204, 22.274], [3.581, 10.453, 22.28], [0.228, 5.359, 20.037], [7.063, 5.498, 20.13], [2.371, 3.01, 19.182], [1.458, 3.722, 14.661], [8.538, 8.067, 18.194], [1.834, 9.332, 21.982], [8.832, 7.87, 23.371], [7.31, 8.043, 20.214], [3.58, 6.579, 23.746], [0.081, 1.329, 23.746], [5.328, 4.085, 21.98], [0.476, 7.055, 17.962], [7.081, 9.02, 23.799], [5.015, 0.551, 18.071], [6.562, 4.442, 13.946], [0.983, 4.391, 17.302], [3.537, 5.52, 20.13], [4.068, 9.514, 18.452], [4.498, 2.323, 13.345], [0.427, 4.102, 11.745], [9.358, 5.967, 13.868], [7.286, 2.61, 19.427], [7.465, 1.094, 14.869], [3.907, 6.439, 16.249], [0.963, 7.213, 16.272], [1.445, 9.282, 12.878], [9.405, 9.841, 13.536], [10.392, 4.245, 18.667], [7.83, 0.144, 13.454], [6.42, 6.161, 13.983], [3.503, 9.209, 16.781], [6.069, 6.925, 12.46], [5.006, 3.37, 18.882], [5.288, 6.781, 15.166], [0.105, 4.05, 15.638], [9.309, 4.233, 14.149], [10.482, 8.003, 20.082], [0.003, 0.178, 20.148], [3.771, 4.576, 16.191], [5.25, 6.596, 9.363], [1.006, 0.588, 14.67]]}, "structure_after_r2SCAN": {"cell_angstrom": [10.5, 10.5, 29.0], "elements": "O O O O O O O O O Si O O Si Si O Si Si Si O O O O O O O Si O O O O O Si O O O O O O O O O O Si Si Si O Si O O O Si O O O Si Si O O Si Si Si O Si O Si Si O O Si O Si Si O Hf O O Hf Hf Hf O O Hf Hf O O O O Hf O O O O Hf Hf Hf Hf Hf O O O O Hf Hf O O O Hf O Hf O O O Hf Hf O O Hf O O Hf O Hf O O O Hf Hf O O O O O O Hf O O O O O O O O O O Ti O O Ge O O Ti Ge O O Ge Ge Ge O O O O Ge O O O O O O", "tags": "011011101101010001010010001001110010000111001101111111010001000001001111211122121221111211221111112221122222122211212222221212211111221222121111111111111111111111111111", "positions_angstrom": [[2.528, 2.356, 7.736], [2.419, 8.535, 10.731], [7.883, 7.883, 9.568], [9.384, 2.866, 5.463], [6.415, 3.12, 16.164], [8.521, 10.307, 10.467], [0.508, 0.895, 12.214], [5.701, 1.542, 8.121], [4.587, 2.024, 10.533], [1.411, 7.658, 9.862], [9.777, 0.232, 5.733], [1.303, 6.179, 10.51], [1.121, 2.605, 8.51], [0.264, 10.223, 13.241], [4.651, 5.591, 5.194], [5.046, 5.304, 8.348], [5.757, 1.38, 6.509], [9.051, 9.04, 9.595], [10.267, 6.33, 7.549], [9.652, 2.28, 10.781], [6.161, 8.542, 7.851], [0.676, 4.146, 8.354], [4.08, 8.284, 12.751], [8.3, 8.687, 6.182], [2.06, 7.514, 8.334], [2.782, 2.344, 6.118], [3.47, 0.094, 11.81], [6.246, 7.569, 5.408], [6.214, 5.723, 7.316], [6.565, 9.082, 13.084], [10.437, 8.327, 10.056], [0.054, 5.318, 11.079], [2.756, 3.814, 5.43], [6.211, 10.37, 6.034], [7.184, 2.155, 10.092], [10.495, 1.789, 7.669], [9.468, 9.701, 8.188], [2.093, 6.323, 6.024], [4.251, 1.66, 5.896], [5.675, 8.695, 10.62], [1.487, 2.092, 9.975], [5.518, 8.08, 18.138], [6.706, 8.83, 6.354], [8.045, 3.649, 6.05], [2.878, 9.16, 12.127], [2.956, 0.904, 15.463], [3.29, 5.213, 6.012], [7.84, 1.267, 12.471], [2.447, 2.427, 12.295], [7.87, 6.312, 14.345], [3.84, 1.655, 11.889], [5.502, 3.992, 9.162], [4.995, 5.279, 17.758], [9.889, 6.144, 12.347], [1.117, 7.121, 7.063], [8.346, 1.386, 10.888], [1.428, 1.684, 5.469], [7.371, 4.934, 5.222], [9.78, 4.975, 8.315], [0.747, 2.336, 11.413], [6.162, 5.963, 5.711], [6.855, 2.518, 6.073], [9.676, 9.382, 6.617], [8.59, 4.231, 7.49], [10.389, 1.69, 6.037], [6.246, 7.88, 9.323], [3.717, 4.89, 7.542], [0.492, 8.458, 6.372], [7.031, 8.532, 18.68], [9.431, 5.221, 9.887], [5.73, 2.428, 9.469], [5.597, 8.177, 12.162], [3.165, 8.339, 23.55], [6.398, 3.678, 17.996], [0.767, -0.027, 17.475], [0.389, 8.203, 16.12], [1.416, 1.938, 23.12], [1.416, 7.187, 23.117], [3.129, 2.535, 14.485], [6.667, 5.898, 23.486], [9.884, 1.974, 19.095], [3.165, 4.523, 22.019], [4.916, 7.186, 23.118], [3.212, -0.266, 19.851], [10.337, 5.398, 15.288], [3.487, 7.43, 19.618], [9.073, 2.596, 16.142], [-0.331, 9.773, 22.019], [1.55, 8.523, 18.774], [2.42, 5.868, 17.577], [-0.337, 3.088, 23.543], [4.914, 8.653, 21.73], [1.344, 0.49, 19.336], [4.994, 0.958, 19.374], [2.925, 3.789, 18.139], [1.69, -0.571, 15.798], [7.526, 2.554, 14.652], [8.426, 4.382, 18.1], [-0.334, 5.899, 23.486], [3.167, 0.648, 23.492], [1.416, 3.402, 21.728], [8.579, 6.085, 19.417], [10.089, 8.537, 18.067], [8.418, 8.657, 21.726], [1.418, 0.676, 21.538], [8.419, 5.928, 21.532], [8.416, 1.936, 23.113], [-0.333, 8.34, 23.544], [8.376, 0.69, 19.445], [6.663, 3.087, 23.539], [4.912, 0.674, 21.532], [6.667, 0.647, 23.483], [1.541, 6.591, 19.459], [5.164, 6.383, 19.482], [4.916, 5.925, 21.534], [8.178, 9.704, 18.092], [4.914, 1.937, 23.113], [8.415, 3.405, 21.725], [8.421, 0.677, 21.53], [-0.335, 4.522, 22.018], [1.418, 5.924, 21.534], [6.666, 9.771, 22.017], [6.568, -0.565, 19.836], [3.166, 3.09, 23.546], [2.338, 6.343, 15.133], [6.665, 4.522, 22.018], [3.166, 9.772, 22.023], [-0.193, 4.673, 19.819], [6.626, 4.843, 19.854], [2.101, 2.226, 18.972], [1.241, 3.049, 14.536], [8.146, 7.419, 17.938], [1.419, 8.651, 21.726], [8.417, 7.189, 23.114], [6.936, 7.413, 19.967], [3.166, 5.897, 23.49], [-0.334, 0.648, 23.49], [4.913, 3.404, 21.723], [0.087, 6.444, 17.809], [6.666, 8.338, 23.543], [4.61, -0.051, 17.823], [6.549, 3.966, 13.474], [0.734, 3.725, 17.206], [3.061, 4.84, 19.851], [3.676, 8.885, 18.23], [4.64, 1.985, 13.27], [0.618, 3.966, 11.721], [9.279, 5.475, 13.806], [6.888, 1.958, 19.066], [7.493, 0.553, 14.874], [3.808, 5.753, 16.011], [0.954, 6.512, 16.232], [1.623, 9.233, 13.223], [9.356, 9.435, 13.072], [9.968, 3.576, 18.417], [7.811, -0.275, 13.389], [6.359, 5.653, 13.672], [3.113, 8.595, 16.598], [6.023, 6.601, 12.25], [4.619, 2.763, 18.544], [5.126, 6.025, 14.866], [-0.103, 3.468, 15.459], [9.19, 3.72, 13.928], [10.068, 7.377, 19.893], [-0.415, -0.482, 19.881], [3.489, 3.909, 16.026], [5.223, 6.584, 9.355], [0.269, 0.241, 14.746]]}, "run_times": ["melt and quench of 2 cells with the learned potential PET-MAD, 64 runs (168 atoms): 2,478 to 6,967 s each on 4 vCPUs (AMD EPYC, Intel Xeon).", "r²SCAN relaxation, 127 runs (168 atoms): 91 to 1,007 s each on 16 vCPUs (AMD EPYC, Intel Xeon).", "HSE06 single point, 4 runs (168 atoms): 656 to 1,028 s each on 16 vCPUs (AMD EPYC, Intel Xeon)."]}